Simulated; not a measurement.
{"formula": "Y6RhTe5", "space_group": "C2/m", "property": "electric field gradients and quadrupole couplings", "method": {"name": "r²SCAN+rVV10", "program": "dft", "known_error": "In our tests on 74 crystals, none a known magnet or with a U, 83 quadrupole couplings lay typically 10% from the measured ones, but small ones can be far off, and in four salts with nearly degenerate d orbitals Fe's Mössbauer splittings were mostly 1.6 to 3 times too large."}, "notes": ["The gradients are for atoms at rest. Vzz is the tensor's principal value of largest size. A site's number counts its element's sites in the structure's order.", "Spin–orbit coupling is left out, which can move the gradients at and beside Te. In our tests it moved some heavy elements' by next to nothing, and Bi's in Bi₂Se₃ by over half.", "The gradients are those of the magnetic state, whose order, uneven filling of the orbitals or slight distortion can give a site a gradient or an asymmetry that the structure's symmetry forbids. Where it makes a site's atoms differ, the largest is given."], "caution": "Some of these results are doubtful; see the notes after them.", "structure": {"cell": {"a": 7.548, "b": 13.016, "c": 7.493, "beta": 109.51}, "sites": [["Y", "4i", 0.2176, 0, 0.7668], ["Y", "8j", 0.2198, 0.1479, 0.2215], ["Rh", "2a", 0, 0, 0], ["Te", "2d", 0, 0.5, 0.5], ["Te", "4g", 0, 0.336, 0], ["Te", "4h", 0, 0.1805, 0.5]], "relaxed_in": "r²SCAN+rVV10", "starting_structure": "a guess, made by putting other elements into another crystal's structure, and relaxing or resizing it with learned potentials"}, "values": {"sites": {"Y1": {"Vzz_1e21_V_per_m2": -3.89, "asymmetry": 0.14}, "Y2": {"Vzz_1e21_V_per_m2": -3.46, "asymmetry": 0.16}, "Rh": {"Vzz_1e21_V_per_m2": 5.56, "asymmetry": 0.59, "Vzz_axis": "at 45° to its shortest bond (to Y)"}, "Te1": {"Vzz_1e21_V_per_m2": 8.49, "asymmetry": 0.63}, "Te2": {"Vzz_1e21_V_per_m2": -1.71, "asymmetry": 0.51}, "Te3": {"Vzz_1e21_V_per_m2": -5.2, "asymmetry": 0.2}}}, "ground_state": {"method": "r²SCAN+rVV10", "program": "dft", "energy_above_hull_meV_per_atom": 0, "magnetic_order": "ferromagnetic", "kind_of_order_is_decided_in_this_method": false}, "notes_on_the_results": {"notes": ["At Rh, a coarser mesh of k-points changes the gradient by 6%.", "By Löwdin's projections, Rh's d orbitals hold 8.30 electrons, and dxy + dx²−y² − (dxz + dyz)/2 − dz² is −0.01, with z along the axis of Vzz. These counts move charge from anions to cations, so they compare only between sites with like neighbours, and to about 0.03 electron. A positive imbalance makes Vzz more positive, but uneven p orbitals, which aren't counted, often outweigh it.", "At Y1, Y2, Te1, Te2 and Te3, a coarser mesh of k-points may change the gradient by up to a quarter, or by 0.04 × 10²¹ V/m² where it is small.", "The remaining notes are on the crystal's structure and ground state.", "The magnetic order is undecided, since the lowest states are too close to rank with confidence. DFT often gives a metal weak moments that the real one lacks, so this one's may not be real."]}, "run_times": {"this_property": ["r²SCAN+rVV10 single point with electric field gradients, 2 runs (12 atoms, spin-polarised): 70 s (294 k-points) and 2.0 min (576 k-points) on 16 vCPUs (AMD EPYC).", "r²SCAN+rVV10 single point (12 atoms, 294 k-points, spin-polarised): 78 s on 16 vCPUs (AMD EPYC).", "Together these used 72 vCPU-minutes."]}}